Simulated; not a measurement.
{"formula": "YAgSnS3", "space_group": "Pnma", "property": "point defect", "of": {"defect": "S vacancy", "site": ["S", "4c", 0.3926, 0.25, 0.05]}, "method": {"name": "HSE06 supercell at one k-point, with the atoms held where r²SCAN left them after a search in PBEsol, and corrected for its size", "program": "VASP 6.6.1, with our DFT code for the band gap and the permittivities, and pydefect 0.10.1 for the correction", "known_error": "Seven anion vacancies' levels were 0.5 eV from measured ones on average."}, "notes": ["VASP then ran HSE06 on three of the defect's structures and on the perfect cell, with the atoms held. Those are the states that were stable in r²SCAN or might become so, and the hybrid hasn't tested any other charge. The valence-band top is the perfect cell's highest level, moved by r²SCAN's step from its k-point to the true top, and the gap of 1.8 eV is HSE06's by our DFT code. These values leave out spin–orbit coupling, which hardly changes the ground state's gap.", "The remaining notes are on the crystal's structure and ground state.", "r²SCAN puts Cu's and Ag's filled d levels too high, so such a compound's gap is typically 0.6 to 1.1 eV too narrow, and can close."], "caution": "Some of these results are doubtful; see the notes after them.", "structure": {"cell": {"a": 11.89, "b": 3.917, "c": 12.426}, "sites": [["Ag", "4c", 0.1962, 0.25, 0.1043], ["Y", "4c", 0.4881, 0.25, 0.8498], ["Sn", "4c", 0.3314, 0.25, 0.4135], ["S", "4c", 0.0153, 0.25, 0.1938], ["S", "4c", 0.252, 0.25, 0.7967], ["S", "4c", 0.3926, 0.25, 0.05]], "relaxed_in": "r²SCAN", "starting_structure": "a calculated one from the Open Quantum Materials Database"}, "values": {"host_band_gap_eV": 1.81, "stable_charges": [2, 0], "further_charges_may_be_stable": true, "transition_levels": [{"charges": "+2/0", "above_valence_band_eV": 1.17, "below_conduction_band_eV": 0.64}]}, "ground_state": {"method": "r²SCAN", "program": "our DFT code", "energy_above_hull_meV_per_atom": 49, "magnetic_order": "none"}, "notes_on_the_results": {"notes": ["Charges from +2 to 0 were calculated, in a supercell of 72 atoms whose images lie 11.8 Å apart. There, at one mean-value k-point, away from Γ, VASP relaxed eight defect structures with PBEsol, and then, with r²SCAN, the best at each charge that the defect held. A relaxation stops, often at its first step in the second functional, once it is predicted to gain under 4 meV more in the first or 8 meV in the second, and that gain is counted. One that runs out of steps may have up to 50 meV left. The size correction (after Kumagai and Oba) uses a static permittivity taken as 13 to 36 by axis. In our DFT code's perturbation theory with r²SCAN a polar vibration is too near zero in frequency to fix the permittivity, and that vibration is taken as real and very soft. Of three sites it is on the one that is lowest at a charge of +2, by 0.09 and 0.13 eV in PBEsol. Its other charges were started only there, and on another site its levels may differ.", "As the Fermi level rises through the gap, the defect's charge goes from +2 to 0. (+2/0) lies 1.17 eV above the valence-band top and 0.64 eV below the conduction-band bottom. It takes more than one electron at once (negative U), and there the charge +1 lies 0.55 eV higher by a hydrogen-like estimate. No negative state was found to be stable in the gap.", "Counting from the valence-band top, the study from r²SCAN's energies, in the same gap, has (+2/0) at 1.09 eV.", "At a charge of +2, one Ag atom nearby moves 1.9 Å, and then has 3 S at 2.55 to 2.79 Å, 1 Sn at 2.62 Å and 1 Ag at 2.99 Å. At a charge of 0, one Ag atom nearby moves 1.8 Å, into the empty site, and then has 3 Y at 3.10 to 3.22 Å, 1 Ag at 3.24 Å, 3 S at 3.29 to 3.75 Å and 2 Sn at 3.31 to 3.33 Å, while one other Ag atom moves 1.2 Å towards the site.", "No run was made at a negative charge, since the search stops where PBEsol shows no level of the defect's own for more electrons, so such a state isn't ruled out.", "At a charge of 0 it has in effect become Ag on S's site beside a vacancy of Ag. No barrier to that change was calculated, so a plain vacancy may persist, with other levels. Only the nearest neighbours are listed, so longer bonds may be left out."]}, "run_times": {"this_property": ["Our DFT code, r²SCAN single point (24 atoms, 20 k-points): 13 s on 4 vCPUs (AMD EPYC).", "Our DFT code, HSE06 single point with band energies (24 atoms, 32 k-points, bands at 2 k-points): 3.8 min on 32 vCPUs (AMD EPYC).", "Our DFT code, r²SCAN single point with band energies (24 atoms, 32 k-points, bands at 4 k-points): 23 s on 4 vCPUs (AMD EPYC).", "Our DFT code, r²SCAN DFPT Γ-point phonons, permittivity and Born charges with their ground state (24 atoms, 40 k-points, further k-points of its own for the field's response): 3.5 min on 16 vCPUs (AMD EPYC).", "Our DFT code, r²SCAN DFPT Γ-point phonons with their ground state (24 atoms, 162 k-points): 3.9 min on 16 vCPUs (AMD EPYC).", "pydefect, finite-size charge corrections, 10 runs: 2 to 4 s each on 4 vCPUs, summing to 25 s.", "Its runs, timed or not, include those on the perfect crystal, and the semilocal search for the defect's structures."]}}